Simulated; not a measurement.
{"formula": "ZnFeSnO4", "space_group": "Imma", "property": "refractive index and optical absorption", "method": {"name": "r²SCAN+U by independent particles, moved to HSE06's gap, without excitons, local fields, phonons or spin–orbit coupling", "program": "dft", "known_error": "We have no test on magnets, and in our tests on 54 other crystals with direct gaps over 1.2 eV, it missed the refractive index measured below the gap by 3% on average."}, "notes": ["Those differ slightly, which adds to the error of any difference between the runs, and can by itself fail a check.", "In a magnet one shift for all transitions is crude, and those within an ion's own shell, which colour many such crystals, are missing.", "HSE06 can hold up moments and open a false gap in a compound that is really a metal, as many with one d electron or a mixed valence are.", "The onsets share the error of HSE06's gap. In our tests on 44 magnetic insulators of 3d metals, HSE06 missed the measured gap, mostly an edge of absorption, by 0.7 eV on average, and was usually too wide.", "The remaining notes are on the crystal's structure and ground state.", "In our tests on oxides, the gap in r²SCAN with a U missed measured ones by 0.5 eV on average, and was about as often too wide as too narrow.", "r²SCAN+U can choose the wrong magnetic order, or give one to a crystal that really has none."], "caution": "Some of these results are doubtful; see the notes after them.", "structure": {"cell": {"a": 5.964, "b": 6.271, "c": 8.805}, "sites": [["Zn", "4e", 0, 0.25, 0.6419], ["Fe", "4c", 0.25, 0.25, 0.25], ["Sn", "4a", 0, 0, 0], ["O", "8h", 0, 0.0118, 0.232], ["O", "8i", 0.2343, 0.25, 0.0005]], "relaxed_in": "r²SCAN+U (U = 2.5 eV on Fe)", "starting_structure": "a calculated one from the Alexandria database"}, "values": {"refractive_index_at_long_wavelengths": 2.01, "electronic_permittivity": 4.05, "refractive_index_at_589_nm": 2.07, "refractive_index_at_589_nm_by_polarisation": {"along a": 2.05, "along b": 2.09, "along c": 2.08}, "birefringence_at_long_wavelengths": 0.028, "birefringence_at_589_nm": 0.034, "abbe_number": null, "onset_of_direct_absorption_at_1_per_μm_eV": 2.76, "onset_above_band_gap_eV": 1.82, "onset_of_direct_absorption_at_10_per_μm_eV": 3.86, "direct_absorption_at_589_nm_per_μm": 0.52, "efficiency_of_an_ideal_solar_cell_0.5_μm_thick_by_direct_absorption_percent": 8.4}, "ground_state": {"method": "r²SCAN+U", "program": "dft", "energy_above_hull_meV_per_atom": 1, "magnetic_order": "antiferromagnetic"}, "notes_on_the_results": {"notes": ["Every transition is moved up by 0.47 eV, which makes the least direct gap 0.95 eV, as in HSE06. That is also its band gap, to within 0.02 eV.", "The transition across r²SCAN+U's least direct gap is forbidden or nearly so: its Kane energy 2|p|²/m is under 0.01 eV. The first transition at that point whose mean Kane energy is 1 eV or more lies 2.27 eV higher.", "Direct absorption that is under 1 per μm, but can still matter in a thick piece, begins at the least direct gap of 0.95 eV.", "Some polarisation reaches 1 per μm at 2.60 eV, and at 2.92 eV all of them do, a spread of 0.33 eV. By axis, it is first reached at 2.60 eV along a, 2.92 eV along b and 2.72 eV along c.", "Light of 589 nm lies above the direct gap, so the index there is the real part of a complex one, which we haven't tested and which can change fast with the wavelength. The mean index rises by 0.0459 from 656 to 486 nm, for an Abbe number of 23.4, which doesn't count, since the crystal absorbs at or near those wavelengths.", "Sunlight (AM1.5G) offers 51.6 mA/cm² above the band gap of 0.94 eV, of which a film 500 nm thick on a mirror, with no reflection at its front, absorbs 14.8. With only the radiative loss of a perfect absorber with that gap, a film's efficiency would be 8.4%.", "The remaining notes are on the crystal's structure and ground state.", "The lowest calculated mixture of competing phases rests on the fitted energy of Fe, with which that metal's compounds are usually off by 0.1 eV for each of its atoms, and seldom by over 0.3. Alloys and other metal-rich compounds of Fe are left out in r²SCAN+U, and one of them might lower the mixture."]}, "run_times": {"this_property": ["HSE06 single point with band energies (28 atoms, 24 k-points, bands at 4 k-points, spin-polarised): 67 s on 16 vCPUs (AMD EPYC).", "PBEsol+U single point, 2 runs (28 atoms, 8 k-points, spin-polarised): 11 to 14 s each on 4 vCPUs (AMD EPYC).", "PBEsol+U search for the lowest filling of the orbitals (28 atoms, 8 k-points, spin-polarised, light settings): 48 s on 4 vCPUs (AMD EPYC).", "HSE06 single point with band energies (28 atoms, 24 k-points, bands at 4 k-points, spin-polarised): 7.2 min on 16 vCPUs (AMD EPYC).", "r²SCAN+U single point with independent-particle optics, 2 runs (28 atoms, 144 k-points, spin-polarised): 75 s (1 k-point for the optics, 52 empty bands) and 20 min (95 empty bands) on 16 vCPUs (AMD EPYC).", "Together these used 8.0 vCPU-hours."]}}